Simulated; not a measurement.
{"formula": "Rb2Ba2IrO6", "space_group": "C2/m", "property": "relaxed structure and formation energy", "method": {"name": "r²SCAN", "program": "dft", "known_error": "On oxides and halides in our tests, it missed measured formation enthalpies by 0.07 eV per atom and volumes by 1% on average. Its competing phases and elements may have used any of our builds. Put on one zero, their energies agreed within 0.13 meV per atom in nine of ten, but about one magnetic run in fifty ended in another state."}, "notes": ["A learned potential took the relaxation's first steps, and DFT finished it. No distortion of lower symmetry was looked for, except any that an order of spins or orbitals brings, so the crystal may be unstable against one.", "The values with spin–orbit coupling rest on a further run, with no atom moved and the spins started along c. All the others leave it out.", "The hull is built from a list of measured and predicted phases of these elements, in the same method. Most of those were relaxed by a learned potential and then loosely by DFT, which in a few left the potential's cell as it was.", "In our tests the cohesive energies of 22 transition metals missed by 0.4 eV per atom on average, and a compound carries its elements' errors in proportion.", "A label such as O1 counts that element's sites, in the structure's order.", "The formation energy is relative to bcc Rb, bcc Ba, fcc Ir and O₂ molecules.", "Our list of phases has no other structure of this formula, so none was compared.", "Its gap is called direct or indirect in the zone of the magnetic cell, which is twice as large as the crystal's primitive cell and folds its bands.", "With spin–orbit coupling a gap in r²SCAN is usually too narrow, so it needn't be nearer the real one than the gap without.", "The magnetic orders were compared without spin–orbit coupling, which is strong on Ir, and can change which is lowest.", "r²SCAN can choose the wrong magnetic order, or give one to a crystal that really has none."], "caution": "Some of these results are doubtful; see the notes after them.", "values": {"formation_energy_eV_per_atom": -1.809, "energy_above_hull_meV_per_atom": 56, "cohesive_energy_eV_per_atom": 4.51, "band_gap_eV": 1.07, "gap_is_direct": false, "least_direct_gap_eV": 1.1, "density_g_per_cm3": 5.38, "volume_Å3_per_atom": 20.61, "magnetic_order": "antiferromagnetic", "kind_of_order_is_decided_in_this_method": true, "net_moment_μB_per_formula_unit": 0.0, "formation_energy_with_spin_orbit_eV_per_atom": -1.817, "band_gap_with_spin_orbit_eV": 0.83, "dimensions_of_bonding": 3, "is_polar": false, "nearest_neighbours_Å": {"Ir–O": 1.96, "Ba–O": 2.62, "Rb–O": 2.79}, "neighbours": {"Rb": "6 O (4 at 2.79 and 2 at 3.49 Å) and 1 Rb at 3.41 Å [2 more O at 4.17 Å]", "Ba": "6 O (2 at 2.62, 2 at 2.65 and 2 at 2.67 Å)", "Ir": "6 O at 1.96 Å [IrO₆ octahedron]", "O1": "1 Ir at 1.96 Å, 2 Ba at 2.67 Å and 2 Rb at 2.79 Å", "O2": "1 Ir at 1.96 Å, 2 Ba at 2.62 and 2.65 Å and 2 Rb at 2.79 and 3.49 Å"}, "shortest_distances_of_other_pairs_Å": {"Ba–Ba": 3.47, "Ba–Ir": 3.64, "Rb–Ir": 3.78, "Rb–Ba": 3.89}, "lowest_mixture_of_other_formulas": [{"formula": "Rb3IrO4", "space_group": "I4/mmm", "share_of_atoms": 0.404, "formation_energy_eV_per_atom": -1.363, "structure_is_from": "Alexandria"}, {"formula": "Ba11Ir4O24", "space_group": "I4_1/a", "share_of_atoms": 0.394, "formation_energy_eV_per_atom": -2.172, "structure_is_by_analogy": true}, {"formula": "BaO", "space_group": "Fm-3m", "share_of_atoms": 0.141, "formation_energy_eV_per_atom": -2.759, "structure_is_from": "the Materials Project"}, {"formula": "Rb2O2", "space_group": "Immm", "share_of_atoms": 0.061, "formation_energy_eV_per_atom": -1.125, "structure_is_from": "the Materials Project"}], "energy_above_that_mixture_meV_per_atom": 56}, "structure": {"cell": {"a": 6.472, "b": 10.736, "c": 6.751, "beta": 104.88}, "sites": [["Rb", "4g", 0, 0.1589, 0], ["Ba", "4h", 0, 0.3386, 0.5], ["Ir", "2c", 0, 0, 0.5], ["O", "4i", 0.1954, 0, 0.3202], ["O", "8j", 0.1744, 0.1309, 0.6658]], "relaxed_in": "r²SCAN", "before_relaxation": {"source": "a calculated one from the Alexandria database", "space_group": "C2/m", "cell": {"a": 6.537, "b": 10.931, "c": 6.846, "beta": 103.9}, "sites": [["Rb", "4g", 0, 0.1548, 0], ["Ba", "4h", 0, 0.3382, 0.5], ["Ir", "2c", 0, 0, 0.5], ["O", "4i", 0.1994, 0, 0.3201], ["O", "8j", 0.1719, 0.1307, 0.6649]]}}, "notes_on_the_results": {"notes": ["Through its 6 O, Ba shares edges with 3 Ba and 3 Ir. Through its 6 O, Ir shares edges with 6 Ba. That count leaves out Rb.", "Without a U, the gap in r²SCAN of a compound with moments on an open d shell can be several times too narrow."]}, "run_times": {"relaxation_and_ground_state": ["The learned potential PET-MAD, first guess at the structure, which DFT may not use (11 atoms): 12 s on 4 vCPUs (AMD EPYC).", "r²SCAN single point, 6 runs (11 atoms): from 14 s (96 k-points, light settings) to 32 s (96 k-points, spin-polarised, light settings) on 4 vCPUs (Intel Xeon), summing to 2.2 min.", "r²SCAN single point, 9 runs (spin-polarised): from 10 s (11 atoms, 128 k-points, light settings) to 31 s (22 atoms, 96 k-points) on 16 vCPUs (Intel Xeon), summing to 3.1 min.", "r²SCAN relaxation (11 atoms, 96 k-points, spin-polarised, 5 steps): 18 s on 16 vCPUs (Intel Xeon).", "r²SCAN single point with band energies, 3 runs (22 atoms, spin-polarised): from 11 s (18 k-points, bands at 11 k-points) to 89 s (96 k-points, bands at 90 k-points) on 16 vCPUs (Intel Xeon), summing to 2.9 min.", "r²SCAN+SOC single point with band energies, 2 runs (22 atoms, 18 k-points): 58 s (bands at 11 k-points) and 86 s (with a search for the band edges over many further k-points) on 16 vCPUs (Intel Xeon).", "Together these used 2.5 vCPU-hours."]}}